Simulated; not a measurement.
{"formula": "Cu6Sn5", "space_group": "C2/c", "property": "Bader charges", "method": {"name": "r²SCAN, with Bader's analysis of the density", "program": "our DFT code", "known_error": "In our tests on over 100 crystals, our DFT code's and VASP's mean charges of an element differed by 0.01 e in the median, and by about 0.3 e at most, in perchlorates, where our DFT code's match a calculation with all the electrons."}, "notes": ["Sites are numbered by element in the order of the structure's list, and are given only where an element's atoms differ by 0.05 e or more.", "A Bader charge is not an oxidation state: in a salt it's usually smaller, and in an alloy it also counts how the atoms share the space.", "Our own script averages the atoms' charges, and gives any maximum of the density on a bond between two like atoms of a non-metal or metalloid to those atoms.", "Electrons between the atoms, as in an electride, count as an atom's unless the density has a maximum there.", "The values leave out spin–orbit coupling.", "The remaining notes are on the crystal's structure and ground state.", "r²SCAN puts grey tin, the reference for Sn, about 0.1 eV per atom too far below white tin, the metal (against the real difference in Mehl et al., arXiv:2010.07168). So a metal's formation energy can be about 0.1 eV too high for each Sn atom, as our fit to measured intermetallics also finds, with a wide scatter. That changes its energy above the hull only where elemental Sn is a competing phase."], "structure": {"cell": {"a": 10.985, "b": 7.276, "c": 9.831, "beta": 98.58}, "sites": [["Cu", "4a", 0, 0, 0], ["Cu", "4e", 0, 0.1613, 0.25], ["Cu", "8f", 0.1013, 0.4749, 0.2034], ["Cu", "8f", 0.1938, 0.0047, 0.8914], ["Sn", "4e", 0, 0.801, 0.25], ["Sn", "8f", 0.1081, 0.3373, 0.4706], ["Sn", "8f", 0.2137, 0.1556, 0.1429]], "relaxed_in": "r²SCAN", "starting_structure": "a measured one from the Crystallography Open Database"}, "values": {"mean_charges_e": {"Cu": -0.2, "Sn": 0.24}, "charges_of_unlike_sites_e": {"Cu1": -0.16, "Cu2": -0.16, "Cu3": -0.2, "Cu4": -0.24}, "mean_basin_volumes_Å3": {"Cu": 14.0, "Sn": 22.1}}, "ground_state": {"method": "r²SCAN", "program": "our DFT code", "energy_above_hull_meV_per_atom": 19, "magnetic_order": "none"}, "run_times": {"this_property": ["Our DFT code, r²SCAN single point with Bader charges (22 atoms, 256 k-points): 44 s on 16 vCPUs (AMD EPYC)."]}}